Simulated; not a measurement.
{"formula": "BaSi2O5", "space_group": "C2/c", "property": "point defect", "of": {"defect": "interstitial Ba"}, "method": {"name": "r²SCAN supercell at one k-point, searched from several starting structures in PBEsol, corrected for its size, and set against HSE06's band edges", "program": "VASP 6.6.1, with our DFT code for the band edges and the permittivity, and pydefect 0.10.1 for the correction", "known_error": "This sort of defect wasn't checked systematically, but donors' levels deeper than 0.1 eV were 0.4 eV from measured ones on average, and anion vacancies' 0.6 eV; formation energies were 0.5 eV off for Schottky and Frenkel pairs, nearly all in halides, and a like calculation of neutral oxygen vacancies was 0.8 eV off."}, "notes": ["Charges from +2 to −2 were calculated, in a supercell of 96 atoms whose images lie 9.3 Å apart. There, at one mean-value k-point, away from Γ, VASP relaxed ten defect structures with PBEsol, and then, with r²SCAN, the best at each charge that the defect held. A relaxation stops, often at its first step in the second functional, once it is predicted to gain under 4 meV more in the first or 8 meV in the second, and that gain is counted. One that runs out of steps may have up to 50 meV left. The size correction (after Kumagai and Oba) uses a static permittivity of 6.7 to 9.2 by axis.", "Only its likeliest places were calculated, so a lower one may have been missed. Only the nearest neighbours are listed, so longer bonds may be left out.", "The remaining notes are on the crystal's structure and ground state.", "The gap in r²SCAN is typically 20 to 30% too narrow, by our tests."], "caution": "Some of these results are doubtful; see the notes after them.", "structure": {"cell": {"a": 23.231, "b": 4.657, "c": 13.655, "beta": 97.53}, "sites": [["Ba", "4a", 0, 0, 0], ["Ba", "8f", 0.1638, 0.4523, 0.4362], ["Si", "8f", 0.0664, 0.1069, 0.7711], ["Si", "8f", 0.1022, 0.4116, 0.1504], ["Si", "8f", 0.237, 0.3758, 0.1795], ["O", "4e", 0, 0.77, 0.25], ["O", "8f", 0.0705, 0.4665, 0.5498], ["O", "8f", 0.0693, 0.1217, 0.1807], ["O", "8f", 0.0864, 0.0064, 0.3789], ["O", "8f", 0.1077, 0.3792, 0.7476], ["O", "8f", 0.1687, 0.322, 0.1355], ["O", "8f", 0.2297, 0.0072, 0.9061], ["O", "8f", 0.2369, 0.4354, 0.7806]], "relaxed_in": "r²SCAN", "starting_structure": "a measured one from the Crystallography Open Database"}, "values": {"stable_charges": null, "transition_levels": null, "formation_energy_with_fermi_level_at_valence_band_top_eV": null, "formation_energy_with_fermi_level_in_mid_gap_eV": null}, "ground_state": {"method": "r²SCAN", "program": "our DFT code", "energy_above_hull_meV_per_atom": 0, "magnetic_order": "none"}, "notes_on_the_results": {"notes": ["The band edges are HSE06's, by our DFT code, 6.6 eV apart. Aligned by the mean electrostatic potential, HSE06's valence-band top lies 0.81 eV below r²SCAN's, and its conduction-band bottom 0.31 eV above r²SCAN's, whose gap is 5.45 eV with the supercell's settings. Unless it is said below, a deep level stays put while those edges move, so its depth changes by that edge's shift.", "The defect's levels aren't settled, since at a charge of −1 and −2 the whole cell rearranged. Started from the same rearrangement, the perfect supercell gains nothing that matters in PBEsol, so the rearrangement is the defect's own, and reaches too far for this cell.", "The study goes on without counting those runs of the defect, so none of the numbers below is settled. That leaves no calculated state at a charge of −1 and −2, though one there may be stable. It may lie far lower, so any formation energy below may be far too high, and any charge beyond those that were calculated is a guess. As the Fermi level rises through the gap, the defect's charge goes from +2 to +1, then 0. (+2/+1) lies 5.30 eV above the valence-band top and 1.27 eV below the conduction-band bottom: its electron traps itself on and around one Ba (one with 10 O neighbours). That comes from the closed shell's own orbital, counted from the band edge, which avoids the self-interaction that spreads such a carrier. This level moves with that edge, so HSE06's shift is no part of its depth. In our tests an electron that spreads this far over its neighbours came out up to 1 eV deeper than in HSE06, where that charge often wasn't stable. (+1/0) isn't settled: it comes out 5.57 eV above the valence-band top and 1.00 eV below the conduction-band bottom, but would move towards the trapped electron's level by as much as that one is too deep. The crossing (+2/0) doesn't depend on that, and lies 5.43 eV above the valence-band top.", "At a charge of +2, it has 7 O at 2.60 to 2.82 Å and 1 Ba at 3.12 Å, and one Ba atom has moved 0.8 Å away from it. At a charge of 0, it has 7 O at 2.61 to 2.82 Å, 1 Si at 3.09 Å and 1 Ba at 3.14 Å, and one O atom has moved 1.2 Å away from it. At a charge of +1 the defect has the trapped electron. 38% of its orbital is on one Ba, with 31% in all on three O nearby. The Ba's 10 bonds to O, of 2.60 to 3.51 Å, change by between −0.02 and +0.52 Å.", "Formation energy, not settled: 1.37 eV with the Fermi level in mid-gap (−5.21 eV at the valence-band top and 5.66 eV at the conduction-band bottom), under the conditions of growth that favour the defect most, with a chemical potential, counted from the element at 0 K, of −2.59 eV for Ba, in equilibrium with elemental Si and solid Ba₂Si₃O₈ from the Materials Project. Under the conditions that favour it least, it costs 3.54 eV more. Where the energy is below zero, the defect would form until it had moved the Fermi level.", "At a charge of +1 the defect can capture a hole from the valence-band top, which frees 5.30 eV. Its luminescence isn't settled, since its levels aren't, so these numbers are only for information. The atoms then move, by 4.1 amu^½ Å in mass-weighted distance, and give 1.92 eV to phonons, so the emission peaks at 3.38 eV. Of that relaxation, 0.46 eV is the correction for the cell's size, mostly for the ions' polarisation beyond it. The motion and its forces are only those within the cell. By the forces that set off that motion, the phonons' mean energy is 72 meV, and so the Huang–Rhys factor is 27. That makes the band 0.88 eV wide at half its height in the cold, and 0.93 eV at 300 K. The two states' parabolas cross 1.5 eV up, which is the classical barrier to capture without light. Any error in HSE06's gap passes into these energies.", "At a charge of −1 and −2 at least one starting structure didn't settle, or rearranged the whole cell, and is left out.", "These further numbers aren't settled. States at a charge of −1 and −2 aren't counted, since the whole cell rearranged. If they are counted, then by r²SCAN's own states, at +2, +1, 0, −1 and −2, without the trapped one, (0/−1) lies 0.46 eV below the conduction-band bottom, and the uncounted state at a charge of −2 misses being stable by 0.93 eV.", "Another form of this crystal is 5 meV per atom lower, so this one may be unstable to a distortion that this supercell can't hold."]}, "run_times": {"this_property": ["Our DFT code, r²SCAN single point (48 atoms, 15 k-points): 13 s on 16 vCPUs (AMD EPYC).", "Our DFT code, HSE06 single point (48 atoms, 10 k-points): 2.6 min on 32 vCPUs (AMD EPYC).", "Our DFT code, r²SCAN single point with band energies (48 atoms, 48 k-points, bands at 4 k-points): 21 s on 16 vCPUs (AMD EPYC).", "Our DFT code, r²SCAN DFPT Γ-point phonons, permittivity and Born charges with their ground state (48 atoms, 15 k-points, further k-points of its own for the field's response): 2.3 min on 16 vCPUs (AMD EPYC).", "pydefect, finite-size charge corrections, 20 runs: 2 to 12 s each on 4 vCPUs (AMD EPYC), summing to 70 s.", "Its runs, timed or not, include those on the perfect crystal, and any on an element, but not those behind its hull of competing phases."]}}